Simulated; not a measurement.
{"formula": "Sr2CuZn3Ge4", "space_group": "P-4m2", "property": "optical response and colour of a metal", "method": {"name": "r²SCAN", "program": "dft", "known_error": "In our tests on 21 metals, its reflectance near 633 nm missed the measured one by 4 percentage points in the median, but by 19 to 28 in copper, TiN and AuAl₂, and in an earlier test by 38 in VN."}, "notes": ["The spectrum is that of independent particles, without local fields or spin–orbit coupling. The free electrons' damping isn't calculated, but taken as 0.1 eV. The transitions between bands are smeared by 0.1 eV, and their lifetimes, which would smooth peaks and dips, are left out.", "A reflectance is a flat surface's at normal incidence, and the colour is that of its mirror reflection in daylight. They and ε are means over polarisations. The film is free-standing and has that mean ε, and the sunlight is AM1.5G. The sphere is far smaller than the wavelength, and a value for a range is a mean over photon energy. The dip is the lowest clear local minimum from 390 to 750 nm, and its place is only rough.", "The lowest plasmon is taken as the first energy at which ε₁ rises through zero with an ε₂ under 2, or under 5 if that zero is sharp. The strongest peak of energy loss can lie far higher. Over 8 eV ε₁ often grazes zero, so the plasmon can be many eV wide, and another zero could have counted. Its energy hasn't been tested against measurement."], "structure": {"cell": {"a": 4.315, "c": 10.593}, "sites": [["Sr", "2g", 0, 0.5, 0.2436], ["Cu", "1a", 0, 0, 0], ["Zn", "1b", 0.5, 0.5, 0], ["Zn", "2g", 0, 0.5, 0.6374], ["Ge", "1c", 0.5, 0.5, 0.5], ["Ge", "1d", 0, 0, 0.5], ["Ge", "2g", 0, 0.5, 0.8725]], "relaxed_in": "r²SCAN", "starting_structure": "a calculated one from the Alexandria database"}, "values": {"unscreened_plasma_energy_of_free_electrons_eV": 4.2, "least_unscreened_plasma_energy_over_polarisations_eV": 3.07, "polarisation_of_plasmon_and_onset": "across c", "lowest_plasmon_eV": 13.74, "interband_onset_eV": null, "reflectance_percent": {"450 nm": 51, "550 nm": 44, "633 nm": 47, "650 nm": 49}, "permittivity_at_633_nm": {"ε1": 4.9, "ε2": 13}, "dip_in_reflectance": {"wavelength_nm": 580, "reflectance_percent": 43}, "interband_ε2": {"0.5 eV": 79, "0.75 eV": 34, "1 eV": 21, "1.25 eV": 12, "1.5 eV": 8.4, "2 eV": 13, "3 eV": 18, "5 eV": 7.4}, "colour_CIELAB": {"L*": 72, "a*": 4, "b*": -6, "C*": 7}, "sunlight_absorbed_by_an_opaque_piece_percent": 42, "daylight_through_a_10_nm_film_percent": 29, "width_of_hyperbolic_range_eV": 0.44, "absorption_of_a_small_sphere_in_water_um2_per_um3": {"400 to 700 nm": 15, "700 to 1350 nm": 6.3}, "mean_interband_ε2_from_800_to_2500_nm": 25}, "ground_state": {"method": "r²SCAN", "program": "dft", "energy_above_hull_meV_per_atom": 28, "magnetic_order": "none"}, "notes_on_the_results": {"notes": ["The free electrons' plasma energy is 4.20 eV (4.7 across c and 3.1 along c). The plasmon is given for light polarised across c, where the crystal conducts best. That polarisation's ε₁ first rises through zero at 2.05 eV, but with an ε₂ of 8.8 that is too damped to count as a plasmon. The lowest zero that is sharp, or has little loss, is the plasmon at 13.74 eV.", "Up to 8 eV, the mean ε₂ of the transitions between bands has a local peak of 20 at 2.8 eV. For light polarised across c, the ε₂ of the transitions between bands is already over 1 at 0.3 eV, the lowest energy that is looked at, so no onset is given. A clear window, in which it stays under 1 just above the plasmon, is looked for only where the plasmon lies under 5 eV.", "At 633 nm, by axis, ε is −1.9 + 8.7i across c and 19 + 22i along c. Depending on the polarisation, it reflects 45% across c and 50% along c, a contrast of 5 points.", "Between 0.5 and 5 eV, a small sphere of it in water absorbs with its most prominent peak at 1.96 eV, where its cross-section for each volume is 17 μm² per μm³ and ε is −1.9 + 8.7i for the polarisation that absorbs most. By 5 eV that cross-section has risen further, to 73. The sphere's plasmon needs ε₁ near −3.5 and a small ε₂.", "From 1.20 eV to 1.64 eV the crystal is hyperbolic: ε₁ is negative for one polarisation and positive for another, and in both larger in size than ε₂. The loss matters least at 1.28 eV, where ε is −25 + 16i across c and 7.8 + 4.3i along c. Its lower end is set by the positive ε₁, and just beyond it ε is 4.7 + 4.8i along c. Its upper end is set by the negative ε₁, and just beyond it ε is −8.9 + 8.9i across c."]}, "run_times": {"this_property": ["r²SCAN single point with independent-particle optics (10 atoms, 294 k-points, 147-point k-mesh for the optics, 133 bands, k·p interpolation between the k-points): 99 s on 4 vCPUs (AMD EPYC)."]}}